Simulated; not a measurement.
{"formula": "Rb6GeBr8", "space_group": "R-3", "property": "electric field gradients and quadrupole couplings", "method": {"name": "r²SCAN+rVV10", "program": "dft", "known_error": "In our tests on 74 crystals, 83 quadrupole couplings of various elements lay typically 10% from the measured ones, and within 25% four times in five, though small ones can be far off."}, "notes": ["The gradients are for atoms at rest. Vzz is the tensor's principal value of largest size. A coupling is the size of eQVzz/h, for the isotope's tabulated quadrupole moment Q (Stone, IAEA, INDC(NDS)-0833, 2021). A site's number counts its element's sites in the structure's order.", "The remaining notes are on the crystal's structure and ground state.", "The gap of a halide in r²SCAN+rVV10 is typically 25 to 35% too narrow, by our tests."], "caution": "Some of these results are doubtful; see the notes after them.", "structure": {"cell": {"a": 9.857, "c": 19.663}, "sites": [["Rb", "18f", 0.0181, 0.4057, 0.9196], ["Ge", "3a", 0, 0, 0], ["Br", "6c", 0, 0, 0.3449], ["Br", "18f", 0.0087, 0.2413, 0.0825]], "relaxed_in": "r²SCAN+rVV10", "starting_structure": "a calculated one from the Alexandria database"}, "values": {"sites": {"Rb": {"Vzz_1e21_V_per_m2": 1.66, "asymmetry": 0.81, "isotope": "87Rb", "quadrupole_coupling_size_MHz": 5.36, "highest_NQR_line_MHz": 2.96}, "Ge": {"Vzz_1e21_V_per_m2": 0.28, "asymmetry": 0.0, "isotope": "73Ge", "quadrupole_coupling_size_MHz": 1.34, "highest_NQR_line_MHz": 0.223}, "Br1": {"Vzz_1e21_V_per_m2": 2.03, "asymmetry": 0.0, "Vzz_axis": "along c", "isotope": "79Br", "quadrupole_coupling_size_MHz": 15.1, "highest_NQR_line_MHz": 7.56}, "Br2": {"Vzz_1e21_V_per_m2": 15.9, "asymmetry": 0.15, "Vzz_axis": "towards a neighbouring Ge", "isotope": "79Br", "quadrupole_coupling_size_MHz": 119, "highest_NQR_line_MHz": 59.7}}}, "ground_state": {"method": "r²SCAN+rVV10", "program": "dft", "energy_above_hull_meV_per_atom": 33, "magnetic_order": "none"}, "notes_on_the_results": {"notes": ["By Löwdin's projections, Br1's p orbital along the axis of Vzz holds 1.93 electrons, and the two across it 1.93 each on average; Br2's p orbital along the axis of Vzz holds 1.75 electrons, and the two across it 1.93 each on average. These counts move charge from anions to cations, so they compare only between sites with like neighbours, and to about 0.03 electron. In our tests an imbalance of under 0.2 electron followed the gradient poorly.", "Where the asymmetry is near 1, Vzz's sign and axis say little."]}, "run_times": {"this_property": ["r²SCAN+rVV10 single point with electric field gradients (15 atoms, 80 k-points): 12 s on 16 vCPUs (Intel Xeon).", "r²SCAN+rVV10 single point (15 atoms, 80 k-points): 13 s on 16 vCPUs (Intel Xeon).", "Together these used 6.7 vCPU-minutes."]}}